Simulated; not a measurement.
{"formula": "Bi2MgRhO6", "space_group": "P2_1/c", "property": "band gap", "method": {"name": "HSE06, without phonons or spin–orbit coupling", "program": "dft", "known_error": "In our one test on a magnet of a 4d or 5d metal HSE06's gap was about 2 eV wider than the measured one, and in 44 magnetic insulators of 3d metals it missed by 0.7 eV on average."}, "notes": ["The least direct gap is taken within one spin.", "Spin–orbit coupling, which is left out, may narrow or close this gap.", "In our tests on 266 insulators with bismuth, it took 0.45 eV off the gap in the median, and up to 1.7.", "HSE06's band edges were sought on its k-mesh, at points where the ground state's bands lie at or near their edges, and where its own levels pointed to a narrower gap. So a place that symmetry doesn't fix is usually taken from those bands, and is only rough.", "HSE06 with spin–orbit coupling isn't set up here for magnets.", "An atomic sphere holds only a third to three quarters of a 4d or 5d ion's spin.", "Coordinates of k are in the reciprocal axes of the conventional cell.", "The remaining notes are on the crystal's structure and ground state.", "Without a U, r²SCAN can turn an insulating oxide or halide with moments into a metal.", "The magnetic orders were compared without spin–orbit coupling, which is strong on Rh, and can change which is lowest.", "r²SCAN can give a metal moments that are too large, or that the real one lacks, and can choose the wrong order."], "caution": "Some of these results are doubtful; see the notes after them.", "values": {"band_gap_eV": 0.58, "gap_type": "indirect", "valence_top_at": "near k = (0.5, 0.07, 0)", "conduction_bottom_at": "near k = (0.07, 0, 0.33)", "least_direct_gap_eV": 0.69, "least_direct_gap_at": "zone-boundary point k = (0.5, 0, 0)", "band_gap_with_spin_orbit_eV": null, "sizes_of_the_largest_moments_within_atomic_spheres_μB": {"Rh": 0.51, "O": 0.12}}, "structure": {"cell": {"a": 5.443, "b": 5.738, "c": 9.454, "beta": 124.16}, "sites": [["Bi", "4e", 0.2392, 0.0623, 0.7329], ["Mg", "2a", 0, 0, 0], ["Rh", "2d", 0.5, 0, 0.5], ["O", "4e", 0.1548, 0.0378, 0.2555], ["O", "4e", 0.2117, 0.6815, 0.0295], ["O", "4e", 0.3609, 0.2177, 0.059]], "relaxed_in": "r²SCAN", "starting_structure": "a calculated one from the Alexandria database"}, "ground_state": {"method": "r²SCAN", "program": "dft", "energy_above_hull_meV_per_atom": 40, "band_gap_eV": 0.0, "band_gap_with_spin_orbit_eV": 0.0, "magnetic_order": "ferromagnetic"}, "notes_on_the_results": {"notes": ["Both edges belong to the minority spin.", "HSE06 can hold up moments and open a false gap in a compound of a 4d or 5d metal that is really a metal, as many ruthenates and molybdates are.", "The structure was relaxed as a metal's, since r²SCAN leaves it no gap."]}, "run_times": {"this_property": ["HSE06 single point with band energies, 2 runs (20 atoms, 75 k-points, spin-polarised): 3.2 min (bands at 14 k-points) and 3.2 min (bands at 7 k-points) on 16 vCPUs (AMD EPYC).", "PBEsol+U single point, 6 runs (20 atoms, 12 k-points, spin-polarised): 10 to 13 s each on 4 vCPUs (AMD EPYC), summing to 72 s.", "PBEsol+U search for the lowest filling of the orbitals (20 atoms, 12 k-points, spin-polarised, light settings): 33 s on 4 vCPUs (AMD EPYC).", "HSE06 single point with band energies (20 atoms, 75 k-points, bands at 14 k-points, spin-polarised): 22 min on 16 vCPUs (AMD EPYC).", "Together these used 7.8 vCPU-hours."]}}